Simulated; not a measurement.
{"formula": "K2O", "space_group": "Fm-3m", "property": "effective masses", "method": {"name": "r²SCAN without spin–orbit coupling or phonons, as the bare bands' conductivity masses, averaged over each edge's carriers at 300 K", "program": "The DFT code and BoltzTraP2 26.3.1", "known_error": "We have no test on bands as narrow as its holes', whose masses depend strongly on the functional, and whose real carriers often hop as small polarons, while in our tests the electrons' masses of 12 semiconductors were 8% off HSE06's."}, "notes": ["The distance to the next band is the least at one k-point, among the states within 0.1 eV of the edge.", "The remaining notes are on the crystal's structure and ground state.", "The gap in r²SCAN is typically 20 to 30% too narrow, by our tests."], "structure": {"cell": {"a": 6.363}, "sites": [["K", "8c", 0.25, 0.25, 0.25], ["O", "4a", 0, 0, 0]], "relaxed_in": "r²SCAN", "starting_structure": "a measured one from the Crystallography Open Database"}, "values": {"electron_mass_mₑ": 0.42, "electron_density_of_states_mass_mₑ": 0.42, "effective_density_of_conduction_states_at_300_K_per_cm3": 6.8e+18, "conduction_bottom_at": "Γ", "distance_to_the_next_conduction_band_eV": 3.62, "hole_mass_mₑ": 5.5, "hole_density_of_states_mass_mₑ": 23, "effective_density_of_valence_states_at_300_K_per_cm3": 2.7e+21, "valence_top_at": "X", "distance_to_the_next_valence_band_eV": 0.0}, "ground_state": {"method": "r²SCAN", "program": "dft", "energy_above_hull_meV_per_atom": 0, "magnetic_order": "none"}, "notes_on_the_results": {"notes": ["Two bands meet at the valence top."]}, "run_times": {"this_property": ["r²SCAN single point with band energies, 6 runs (3 atoms, 5×5×5 k-mesh): from 4 s (bands at 35 k-points) to 7 s (bands at 320 k-points) on 4 vCPUs (AMD EPYC), summing to 29 s.", "BoltzTraP2, band interpolation and Boltzmann transport (3 atoms, 4 bands, 204 irreducible k-points): 21 s on 4 vCPUs (Intel Xeon).", "Together these used 3.3 vCPU-minutes."]}}